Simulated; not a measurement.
{"film": "amorphous In–Ga–Zn oxide (In:Ga:Zn = 3:1:1)", "defect": "an oxygen vacancy", "series": "Oxygen vacancies in amorphous In–Ga–Zn oxide (In:Ga:Zn = 3:1:1), from site to site", "method": "Plane-wave PAW DFT in our DFT code, at the one k-point (¼, ¼, ¼) and at the film's own fixed lattice. r²SCAN found the structures, with the middle of a smooth cutoff at 330 eV in the searches and then at 540 eV. HSE06, DD-PBE0 and HISS are single points at those structures, at 510 eV. DD-PBE0 has 1/ε∞ = 0.26 of exact exchange, by the film's calculated ε∞, and HISS is a double range-separated hybrid. An even number of electrons was relaxed without spin, and then tested for a lower magnetic state in r²SCAN, but in the hybrids only at saddles with a narrow gap. \"HSE06, relaxed\" is no single point, but has each structure converged again in HSE06. At each charge DFT relaxed starting structures about the site, and for a full shell that stayed there a learned potential proposed more. The lowest form at the site was taken, which needn't be the lowest in the cell. Where hops were searched, it then settled, step by step, into any lower minimum that it reaches with its electrons kept, either over less than 0.2 eV or, if that minimum is no hop away, by a way no higher than its lowest hop. Values are for the settled form unless they say otherwise. A vacancy lies at that O site of the perfect film which is left over when all O are matched to those by the least movement, so it can move while trapped electrons stay on some of the same metals. An ionised one often settles at another site, and its main level then includes that move. Annealing, which wasn't done, would let an ionised one find lower sites and the glass close up further about it, and so raise its levels. A formation energy has the Fermi level at the conduction edge, counts O from ½O₂ and H from ½H₂ at rest, and has Kumagai and Oba's correction for a charge's images. A level (q/q′) is the Fermi level at which those charges tie. Levels are counted from the same method's conduction edge in the perfect cell, with its atoms at rest, so a negative one is in the gap and a positive one in the band. That edge is at Γ, from a 2×2×2 mesh. Electrons that spread over more than a quarter of the atoms are the band's, and give no value. Atoms' shares and charges, lengths and harmonic wavenumbers are r²SCAN's. A free energy adds the ideal gas and three modes for each atom that comes or goes, and no other change in the film's vibrations or edges. To see whether the glass itself had relaxed, each full shell's form was undone, with any missing O put back in the best of up to 25 holes. A form one hop away wasn't, and may include such a gain. It's the end of one of the lowest few hops, and others may end lower. In, Ga and Zn count as bonded to O within 2.65, 2.35 and 2.5 Å, and to H within 2.45, 2.2 and 2.25. A bond to O is broken or made if it passes that by 0.15 Å on both sides. Coordinates are in Å from the O, the vacant site, the H or the middle of two H.", "film's_making": "The film is modelled by 8 cubic, periodic and stoichiometric cells of 168 atoms, with no surface and no hydrogen of their own. A learned potential cooled each from a melt, at 10 K/ps from 1,900 to 700 K, at no pressure. r²SCAN relaxed the cells to zero pressure, though a cube keeps a shear stress of about 1 GPa, and aged them: it put a vacancy (neutral, and +2) or a proton at each O, or a hydride beside each metal atom, relaxed, undid that and relaxed again, and kept any form that was over 0.04 eV lower with no O–O or metal–metal bond. A wider search can still find lower ones. A sputtered or ALD film isn't made so, and its structure may differ.", "known_errors": "At 34 sites r²SCAN's search was repeated with twice the effort and another seed. Of their 60 forms, 49 kept their energy within 0.05 eV. Seven came out lower, by up to 0.4 eV (about 30% of r²SCAN's gap), and four higher, by up to 0.75. Forms in five compositions were relaxed again in cells eight times as large, in r²SCAN at the lower cutoff and with no new search. Some bare vacancies then gave their electrons to the band, and fell by 0.4 to 1.5 eV (30% of r²SCAN's gap or more), so the small cell can hold forms that a film wouldn't. They were all three neutral ones whose filled level lay within 0.3 eV of the conduction edge, three of 13 from there to 0.7, and seven of nine at +1 within 0.6, but none of 13 deeper forms. With electrons kept at the defect, 39 levels moved by 0.05 eV (root mean square; 4% of that gap), and 81 formation energies by 0.06, but 20 others, in which more than five atoms move over 0.5 Å, by 0.18 (15%). At the same structures, 16 r²SCAN levels differed in VASP by 0.04 eV, and 40 formation energies by 0.07 (root mean squares; 3 and 5% of the gap). From each method's conduction edge, 29 levels lay on average 0.57 eV higher in r²SCAN than in the RPA with G₀W₀'s edge, and 0.40 higher in HSE06 (19 and 14% of G₀W₀'s gap). DD-PBE0's and HISS's differed from the RPA's by 2 and 5% of it (root mean squares), though their gaps are 17% wider. Where the ionised vacancy barely stays at its site, how far it settles depends on the search. ", "lab_check": "We found no measured thermodynamic level or formation energy of this defect in an amorphous film, so those and their trends with composition are unchecked. In crystalline ZnO, each method makes the vacancy deep, with no stable +1 charge, as is observed. Its filled level's depth there was 32% (1.0 eV) less than its absorption peak's energy in HSE06, which misses our bar of 0.8 eV, and 9 to 11% less in DD-PBE0 and HISS. With no bar set, 53 neutral vacancies' filled levels in amorphous InGaZnO₄ were compared with the mean optical depths of states in two sorts of transistor, which were put down to vacancies only by comparison with DFT. On average HSE06's were 17 and 31% too shallow, DD-PBE0's 36 and 13% too deep, and HISS's within 15%. HSE06's gap of amorphous InGaZnO₄ is 21% under measured ones, and DD-PBE0's and HISS's are 8 to 9% over.", "cell": {"atoms": "In42 Ga14 Zn14 O98", "side_Å": 12.97, "film's_density_g/cm³": 6.27}, "site": "cell 8, site 123 (In4), an O that was chosen at random, apart from its cell's others", "that_O_in_the_perfect_film": {"its_metals_(and_how_many_O_each_has)": "In at 2.13 Å (5 O), In at 2.15 Å (5 O), In at 2.19 Å (5 O), In at 2.25 Å (6 O)", "Bader_charge_e": -1.27, "electron's_potential_energy_over_the_mean_at_O_eV": -0.83, "atoms_within_3.5_Å_xyz": "O 0.00 0.00 0.00; In 1.62 1.38 0.11; In 0.30 -1.62 1.39; In -1.90 1.05 -0.33; In -0.06 -0.55 -2.18; O -0.66 1.97 -2.02; O 1.85 0.29 -2.23; O -1.93 -1.50 -1.72; O -2.85 -0.23 1.05; O 3.09 -0.01 0.28; O 1.08 2.16 2.02; O 0.56 -2.53 -1.91; O 1.88 -0.57 2.72; O -0.67 -3.34 0.44; O -2.08 2.57 1.14"}, "cell's_gap_eV": {"r²SCAN": 0.95, "HSE06": 2.0, "DD-PBE0": 2.79, "HISS": 2.9, "HSE06, relaxed": 2.06}, "calculated_static_permittivity_in_the_correction": 13.9, "charges": [{"charge": "+2", "starting_structures": "28, of which 8 went to another place or bonding", "has_settled_at_another_O_site": {"its_metals_(and_how_many_O_each_has)": "Ga at 1.83 Å (4 O), Zn at 1.95 Å (4 O), In at 2.08 Å (5 O)", "Bader_charge_e": -1.29, "electron's_potential_energy_over_the_mean_at_O_eV": -0.05}, "from_the_chosen_site_Å": 5.04, "film's_change": {"furthest_move": "O by 3.02 Å", "move_over_0.5_Å": "7 O", "bonds_broken": "4 In–O, 2 Ga–O and 1 Zn–O", "bonds_made": "6 In–O, 1 Ga–O and 2 Zn–O"}, "atoms_within_3.5_Å_xyz": "In -1.26 0.68 1.48; Ga 1.20 -1.70 0.13; O 2.16 -0.12 -0.13; O -1.99 0.79 -0.53; O 0.52 -0.03 2.31; Zn 1.63 1.33 -1.14; O 0.27 -1.89 -1.50; O 0.72 0.78 -2.77; O -2.19 -1.24 1.67; O 0.32 -2.75 1.38; O -0.99 2.81 1.01; In -3.03 -1.09 -0.36; Ga 1.01 -1.01 -2.98; O 0.83 3.08 -1.03; In -1.50 2.78 -1.30", "formation_energy_eV": {"r²SCAN": 2.34, "HSE06": 2.57, "DD-PBE0": 3.27, "HISS": 3.74, "HSE06, relaxed": 2.63}, "of_which_the_images'_correction_in_r²SCAN_eV": 0.37, "a_lower_form_one_hop_away": {"hop": "the vacancy moves", "barrier_in_r²SCAN_eV": 0.38, "formation_energy_eV": {"r²SCAN": 1.49, "HSE06": 1.59, "DD-PBE0": 2.29, "HISS": 2.61, "HSE06, relaxed": 1.65}}, "formation_energy_at_the_chosen_site,_before_it_settles_eV": {"r²SCAN": 4.08, "HSE06": 4.21, "DD-PBE0": 4.93, "HISS": 5.38}}, {"charge": "+1", "starting_structures": "7, of which 1 gave electrons to the conduction band", "trapped_electrons": {"of_the_highest_filled_level": "In with 4 O has 31% (and gains 0.49 e)"}, "film's_change": {"furthest_move": "O by 1.16 Å", "move_over_0.5_Å": "1 O", "bonds_broken": "1 In–O", "bonds_made": "1 In–O"}, "trapped_electrons'_Kohn–Sham_level_eV": {"r²SCAN": -0.56, "HSE06": -1.04, "DD-PBE0": -1.76, "HISS": -1.6, "HSE06, relaxed": -1.08}, "formation_energy_eV": {"r²SCAN": 4.26, "HSE06": 4.16, "DD-PBE0": 4.54, "HISS": 4.89, "HSE06, relaxed": 4.17}, "of_which_the_images'_correction_in_r²SCAN_eV": 0.12}, {"charge": "0", "starting_structures": "35, of which 5 went to another place or bonding", "trapped_electrons": {"of_the_highest_filled_level": "In with 4 O has 15% (and gains 0.56 e), In with 4 O has 13% (and gains 0.54 e)", "closest_of_those_metals": "In–In at 2.85 Å, against 3.56 in the perfect film"}, "film's_change": {"furthest_move": "O by 1.50 Å", "move_over_0.5_Å": "10 O, 3 In and 1 Zn", "bonds_broken": "5 In–O and 2 Ga–O", "bonds_made": "6 In–O, 2 Ga–O and 1 Zn–O"}, "atoms_within_3.5_Å_xyz": "In -1.40 1.04 -0.37; In 1.42 1.26 -0.01; O -1.92 -0.62 1.08; In -0.30 -1.91 1.28; In 0.19 -0.92 -2.63; O 1.82 0.30 -2.31; O -1.76 -1.61 -1.79; O 3.01 0.01 0.16; O 1.22 2.04 2.10; O 0.61 -2.72 -1.75; O -1.93 2.47 1.17", "trapped_electrons'_Kohn–Sham_level_eV": {"r²SCAN": -0.89, "HSE06": -1.53, "DD-PBE0": -2.26, "HISS": -2.13}, "formation_energy_eV": {"r²SCAN": 3.83, "HSE06": 3.73, "DD-PBE0": 3.78, "HISS": 4.4}, "a_lower_form_one_hop_away": {"hop": "the vacancy moves", "barrier_in_r²SCAN_eV": 0.71, "formation_energy_eV": {"r²SCAN": 3.47, "HSE06": 3.07, "DD-PBE0": 3.1, "HISS": 3.34, "HSE06, relaxed": 3.06}}}], "level_(+2/0)_from_the_conduction_edge_eV": {"r²SCAN": 0.75, "HSE06": 0.58, "DD-PBE0": 0.25, "HISS": 0.33}, "that_level_with_the_lower_forms_one_hop_away_eV": {"r²SCAN": 0.99, "HSE06": 0.74, "DD-PBE0": 0.4, "HISS": 0.36, "HSE06, relaxed": 0.71}, "stable_charge_at_the_conduction_edge,_before_any_hop": {"r²SCAN": "+2", "HSE06": "+2", "DD-PBE0": "+2", "HISS": "+2"}, "those_methods_agree_on_it": true, "levels_with_every_charge_at_the_chosen_site_eV": {"(+2/0)": {"r²SCAN": -0.12, "HSE06": -0.24, "DD-PBE0": -0.57, "HISS": -0.49}, "(+2/+1)": {"r²SCAN": 0.18, "HSE06": -0.05, "DD-PBE0": -0.39, "HISS": -0.49}, "(+1/0)": {"r²SCAN": -0.42, "HSE06": -0.43, "DD-PBE0": -0.76, "HISS": -0.49}}, "correlation_energy_U_there,_the_second_electron's_level_less_the_first's_eV": {"r²SCAN": -0.6, "HSE06": -0.38, "DD-PBE0": -0.37, "HISS": 0.0}, "notes": ["At charge +1, in r²SCAN, the highest filled level lies over the conduction edge or within 0.6 eV of it, so in a larger cell the band may take its electrons.", "At charge 0, relaxing in HSE06 led to another structure, with a move of 0.7 Å, so that has no value.", "At charge 0, the film doesn't go back once the defect is undone, but in r²SCAN stays 0.10 eV over where it began."], "note_on_the_runs": "A run of rough relaxations has up to four, with the time of all and the steps of the longest.", "run_times": ["rough r²SCAN relaxations of a search, in our DFT code, 54 runs (167 to 168 atoms): 57 to 1,140 s each on 8 vCPUs (AMD EPYC).", "relaxations with a learned potential, and not DFT, 2 runs (167 atoms): 7 to 8 s each on one shared H100.", "r²SCAN relaxation and single point, in our DFT code, 6 runs (167 to 168 atoms): 158 to 474 s each on 8 vCPUs (AMD EPYC, Intel Xeon).", "single points in HSE06, DD-PBE0, HISS, with the search for lower states, in our DFT code, 2 runs (167 atoms): 42 to 82 s each on one H100.", "HSE06 relaxation and single point, in our DFT code, 2 runs (167 atoms): 41 to 44 s each on one H100.", "rough r²SCAN relaxations of a search, in our DFT code, 12 runs (167 to 168 atoms): 216 to 1,983 s each on 4 vCPUs (AMD EPYC, Intel Xeon).", "single points in HSE06, DD-PBE0, HISS, with the search for lower states, in our DFT code, 3 runs (167 to 168 atoms): 37 to 40 s each on one H200.", "HSE06 relaxation and single point, in our DFT code, 3 runs (167 to 168 atoms): 23 to 34 s each on one H200.", "the molecule O₂ in each method, in our DFT code (2 atoms): 46 s on one H200.", "r²SCAN force constants by finite differences, in our DFT code (168 atoms): 175 s on 8 vCPUs (AMD EPYC).", "single points in r²SCAN, HSE06, DD-PBE0, HISS, with the search for lower states, in our DFT code (168 atoms): 119 s on one H200.", "single points in HSE06, with the search for lower states, in our DFT code (168 atoms): 42 s on one H200."]}